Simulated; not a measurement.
{"formula": "Y5Cr2C7", "space_group": "Cmmm", "property": "relaxed structure and formation energy", "method": {"name": "r²SCAN", "program": "dft", "known_error": "On magnetic metals in our tests, it missed measured formation enthalpies by 0.08 eV per atom and volumes by 2% on average. Its competing phases and elements may have used any of our builds. Put on one zero, their energies agreed within 0.13 meV per atom in nine of ten, but about one magnetic run in fifty ended in another state."}, "notes": ["A learned potential took the relaxation's first steps, and DFT finished it. No distortion of lower symmetry was looked for, except any that an order of spins or orbitals brings, so the crystal may be unstable against one.", "The hull is built from a list of measured and predicted phases of these elements, in the same method. Most of those were relaxed by a learned potential and then loosely by DFT, which in a few left the potential's cell as it was.", "In our tests the cohesive energies of 22 transition metals missed by 0.4 eV per atom on average, and a compound carries its elements' errors in proportion.", "The states at the Fermi level are averaged over about 0.1 eV.", "A label such as Y1 counts that element's sites, in the structure's order.", "The formation energy is relative to hcp Y (ferromagnetic in r²SCAN, unlike the real metal; the moments lower that metal by about 40 meV per Y atom), antiferromagnetic bcc Cr and graphite.", "Our list of phases has no other structure of this formula, so none was compared.", "r²SCAN puts the magnetic metals Cr, Fe and Co too low in energy beside many of their compounds, so one that has been made can seem unstable, most of all where that element is among its competing phases. In our tests, the formation energies of CoSb, Co₂P, Zr₂Co, HfCo₂, FeGe, FeSi and Cr₃Si lay about 0.1 to 0.2 eV per atom above measured ones, but those of Pt's alloys with Cr or Fe (CrPt₃, FePt, FePt₃ and Fe₃Pt) lay about as far below.", "r²SCAN can give a metal moments that are too large, or that the real one lacks, and can choose the wrong order."], "structure": {"cell": {"a": 7.823, "b": 14.47, "c": 3.492}, "sites": [["Y", "2a", 0, 0, 0], ["Y", "8q", 0.2047, 0.3685, 0.5], ["Cr", "4i", 0, 0.2094, 0], ["C", "2b", 0.5, 0, 0], ["C", "4e", 0.25, 0.25, 0], ["C", "4g", 0.3278, 0, 0], ["C", "4j", 0, 0.1298, 0.5]], "relaxed_in": "r²SCAN", "before_relaxation": {"source": "a guess, made by putting other elements into a structure that a learned potential had relaxed, and scaling its cell", "space_group": "Cmmm", "cell": {"a": 8.041, "b": 14.24, "c": 3.347}, "sites": [["Y", "2a", 0, 0, 0], ["Y", "8q", 0.2098, 0.3697, 0.5], ["Cr", "4i", 0, 0.2141, 0], ["C", "2b", 0.5, 0, 0], ["C", "4e", 0.25, 0.25, 0], ["C", "4g", 0.3317, 0, 0], ["C", "4j", 0, 0.1227, 0.5]]}}, "values": {"formation_energy_eV_per_atom": -0.364, "energy_above_hull_meV_per_atom": 50, "cohesive_energy_eV_per_atom": 6.14, "band_gap_eV": 0.0, "states_at_fermi_level_per_eV_per_atom": 0.29, "unenhanced_sommerfeld_coefficient_mJ_per_K2_per_mol_of_atoms": 0.68, "density_g_per_cm3": 5.31, "volume_Å3_per_atom": 14.12, "magnetic_order": "antiferromagnetic", "kind_of_order_is_decided_in_this_method": true, "net_moment_μB_per_formula_unit": 0.0, "dimensions_of_bonding": 3, "is_polar": false, "nearest_neighbours_Å": {"C–C": 1.35, "Cr–C": 2.04, "Y–C": 2.31}, "neighbours": {"Y1": "6 C at 2.56 Å, 2 Cr at 3.03 Å and 10 Y (8 at 3.47 and 2 at 3.49 Å) [YC₆ octahedron, angles 86 to 94°]", "Y2": "5 C (1 at 2.31, 2 at 2.47 and 2 at 2.60 Å), 4 Cr (2 at 3.11 and 2 at 3.30 Å) and 6 Y at 3.20 to 3.50 Å [2 more C at 3.04 Å]", "Cr": "4 C (2 at 2.04 and 2 at 2.09 Å) and 9 Y (1 at 3.03, 4 at 3.11 and 4 at 3.30 Å)", "C1": "2 C at 1.35 Å (180° apart)", "C2": "2 Cr at 2.04 Å (180° apart) and 4 Y at 2.47 Å", "C3": "1 C at 1.35 Å and 5 Y (1 at 2.56 and 4 at 2.60 Å)", "C4": "2 Cr at 2.09 Å (113° apart) and 4 Y (2 at 2.31 and 2 at 2.56 Å)"}, "shortest_distances_of_other_pairs_Å": {"Cr–Cr": 3.49}, "lowest_mixture_of_other_formulas": [{"formula": "Y12Cr5C15", "space_group": "P-62m", "share_of_atoms": 0.602, "formation_energy_eV_per_atom": -0.419, "structure_is_by_analogy": true}, {"formula": "Y4C7", "space_group": "P2_1/c", "share_of_atoms": 0.227, "formation_energy_eV_per_atom": -0.451, "structure_is_from": "the Materials Project"}, {"formula": "Y2Cr2C3", "space_group": "C2/m", "share_of_atoms": 0.171, "formation_energy_eV_per_atom": -0.346, "structure_is_from": "the Materials Project"}], "energy_above_that_mixture_meV_per_atom": 50}, "notes_on_the_results": {"notes": ["Through its 6 C, Y1 shares edges with 10 Y and 2 Cr, and corners with 4 Cr. Through its 5 C, Y2 shares edges with 6 Y and 2 Cr, and corners with 5 Y (Y–C–Y 169 to 180°) and 2 Cr. Through its 4 C, Cr shares edges with 5 Y, and corners with 6 Y and 4 Cr (Cr–C–Cr 113 to 180°).", "Its electrons could fill whole bands, but these overlap the next by at least 0.86 eV."]}, "run_times": {"relaxation_and_ground_state": ["The learned potential PET-OMat, first guess at the structure, which DFT may not use (14 atoms): 9 s on 4 vCPUs (Intel Xeon).", "r²SCAN single point, 5 runs (14 atoms): from 9 s (150 k-points, light settings) to 31 s (150 k-points, spin-polarised, light settings) on 4 vCPUs, summing to 1.7 min.", "r²SCAN single point, 21 runs (spin-polarised): from 8 s (14 atoms, 320 k-points, light settings) to 34 s (28 atoms, 220 k-points) on 16 vCPUs (AMD EPYC), summing to 5.8 min.", "r²SCAN relaxation, 6 runs (spin-polarised): from 17 s (14 atoms, 216 k-points, 7 steps) to 74 s (28 atoms, 96 k-points, 6 steps) on 16 vCPUs, summing to 4.1 min.", "r²SCAN single point with band energies (28 atoms, 220 k-points, bands at 128 k-points, spin-polarised): 55 s on 16 vCPUs (AMD EPYC).", "Together these used 3.0 vCPU-hours."]}}